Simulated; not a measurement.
{"formula": "SrCuSbTe3", "space_group": "P2_1/m", "property": "Mössbauer parameters", "of": {"nucleus": "121Sb"}, "method": {"name": "r²SCAN+rVV10", "program": "dft", "known_error": "In our tests its isomer shifts missed 16 measured ones by 0.5 mm/s on average, and its quadrupole couplings missed 83 measured ones of various elements, three of them Sb's, by 10% in the median."}, "notes": ["The parameters are for atoms at rest. Velocities are for the γ ray of 37.13 keV. The coupling is eQVzz, for the ground level's tabulated quadrupole moment Q of −543 mb (Stone, IAEA, INDC(NDS)-0833, 2021).", "The isomer shift is against InSb, from the density at the nucleus by a straight line that is fitted to the measured shifts of 16 sites. In our tests that line put InSb itself at +0.47 mm/s, and not at zero. How well it ranks similar crystals hasn't been tested.", "Spin–orbit coupling is left out, which can move the gradients at and beside Sb and Te. In our tests it moved some heavy elements' by next to nothing, and Bi's in Bi₂Se₃ by over half.", "The remaining notes are on the crystal's structure and ground state.", "r²SCAN+rVV10 puts Cu's and Ag's filled d levels too high, so such a compound's gap is typically 0.6 to 1.1 eV too narrow, and can close.", "With spin–orbit coupling a gap in r²SCAN+rVV10 is usually too narrow, so it needn't be nearer the real one than the gap without."], "structure": {"cell": {"a": 9.194, "b": 4.318, "c": 9.451, "beta": 102.59}, "sites": [["Sr", "2e", 0.1722, 0.25, 0.2491], ["Cu", "2e", 0.0653, 0.25, 0.5685], ["Sb", "2e", 0.663, 0.25, 0.1492], ["Te", "2e", 0.1105, 0.25, 0.8706], ["Te", "2e", 0.5654, 0.25, 0.8215], ["Te", "2e", 0.7765, 0.25, 0.4783]], "relaxed_in": "r²SCAN+rVV10", "starting_structure": "a calculated one from the Alexandria database"}, "values": {"sites": {"Sb": {"isomer_shift_mm_per_s": -7.1, "quadrupole_coupling_mm_per_s": 2.73, "Vzz_1e21_V_per_m2": -6.23, "asymmetry": 0.43, "Vzz_axis": "towards a neighbouring Te"}}}, "ground_state": {"method": "r²SCAN+rVV10", "program": "dft", "energy_above_hull_meV_per_atom": 60, "magnetic_order": "none"}, "notes_on_the_results": {"notes": ["By Löwdin's projections, Sb's valence shell holds 1.94 s and 2.61 p electrons, of which the p orbital along the axis of Vzz holds 0.90 electrons, and the two across it 0.85 each on average. These counts move charge from anions to cations, so they compare only between sites with like neighbours, and to about 0.03 electron. In our tests an imbalance of under 0.2 electron followed the gradient poorly. In a few test crystals an s electron was worth about −19 mm/s of shift, and a p electron +1."]}, "run_times": {"this_property": ["r²SCAN+rVV10 single point with electric field gradients (12 atoms, 100 k-points): 15 s on 16 vCPUs (AMD EPYC).", "r²SCAN+rVV10 single point (12 atoms, 100 k-points): 21 s on 16 vCPUs (AMD EPYC).", "Together these used 9.6 vCPU-minutes."]}}